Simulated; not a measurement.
{"title": "Si in place of In, by its depth in InP(001)-2×4 with mixed dimers", "sort": "surface segregation", "process": "epitaxy on InP from the vapour, or its doping, pretreatment or contamination", "equation": "Si (deep) + In (shallow) → Si (shallow) + In (deep)", "surface": "InP(001)-2×4 with mixed dimers: one In–P dimer on a whole layer of paired In atoms. It is clean.", "series": [{"series": "surface segregation, as the dopant changes (its sublattice: cation sites; crystal: InP; face: (001)-2×4 with mixed dimers; cover: none)", "what_changes": "the dopant", "here": "Si"}, {"series": "surface segregation, as its sublattice changes (dopant: Si; crystal: InP; face: (001)-2×4 with mixed dimers; cover: none)", "what_changes": "its sublattice", "here": "cation sites"}, {"series": "surface segregation, as the crystal changes (dopant: Si; its sublattice: cation sites; face: (001)-2×4 with mixed dimers; cover: none)", "what_changes": "the crystal", "here": "InP"}, {"series": "surface segregation, as the face changes (dopant: Si; its sublattice: cation sites; crystal: InP; cover: none)", "what_changes": "the face", "here": "(001)-2×4 with mixed dimers"}], "method": {"slab": "The slab has 11 atomic layers, and was built at the bulk's r²SCAN+rVV10 lattice constants. Its lowest two layers are held, as is the underside's ending of H on three dangling bonds in four. The top's reconstruction and cover were chosen, and weren't tested against others. The dopant was relaxed from the lattice's sites, and from those with four neighbours in the lattice also with one bond stretched. No other form, such as an interstitial, was searched for. For this record DFT relaxed all but the 56 held atoms of the slab's 188 (In₈₁SiP₈₂H₂₄), in a periodic cell of 16.65 by 16.65 Å at 90° (2.77 nm²) that is 27.5 Å high.", "dft": "Plane-wave PAW DFT in our DFT code, with a cutoff of 510 eV (around which the plane waves fade out), the single k-point (0.25, 0.25), Gaussian smearing of 0.02 eV and a dipole correction. Structures were converged on r²SCAN+rVV10's own forces, to 0.03 eV/Å unless a doubt says otherwise, by our optimiser, in which a learned potential only chooses the next point. Each energy is then a single point with a search for lower electronic states, magnetic ones included. The values in HSE06-D3(BJ), rev-vdW-DF2 and RPBE are such single points on r²SCAN+rVV10's structures, and not those methods' own minima or saddles. RPBE has no dispersion term, so can put a state that dispersion binds, as it does a large adsorbed molecule, far too high.", "search": "Each slab was relaxed by DFT from the built lattice, with no search for rebuilt forms, so a lower form may exist.", "warnings": "The optimiser's points go through the program's interface for dynamics, which can warn of a trajectory's energy whenever the search jumps to an unrelated structure. A real change of electronic state at a given structure shows against its single point, and is then listed as a doubt."}, "known_errors": ["This sort of step missed our check against measurements. Against 6 measured segregation enthalpies on Si(001) and Ge(001), r²SCAN+rVV10 was off by 0.29 eV on average (53% of their mean size), and too low in 4. On the same structures the error was 0.30 eV (53%) in HSE06-D3(BJ), 0.26 eV (47%) in rev-vdW-DF2, 0.28 eV (51%) in RPBE. Of 9 differences over 0.3 eV between those cases, r²SCAN+rVV10 had the right sign in 8, and was off by 0.39 eV (72%) on average. The references are all one laboratory's, from growth that may not have reached equilibrium, and no compound was checked.", "On our structures, mostly of non-metals, VASP's single points repeated 133 of r²SCAN+rVV10's barriers to 0.008 eV on average (1% of their mean size), and 159 reaction energies to 0.012 eV (1%). A finer k-mesh moved such values by under 0.01 eV on average (under 1%), and by 0.17 eV at most.", "Segregation energies can depend more on the k-mesh than that average, where the dopant gives a carrier. A dopant can also give its carrier to the surface's own states, and its energy then needn't have levelled off by the deep reference's layer.", "Energies are electronic ones, extrapolated to no smearing, with no zero-point, thermal or entropy terms and no spin–orbit coupling. They hold for this slab and coverage, and the slab's size wasn't varied for this case."], "doubts": ["Some of these results are doubtful; see the notes after them."], "values": [{"quantity": "segregation energy to the top atomic layer", "definition": "The neutral slab's energy with the Si atom there, less that with it in the sixth atomic layer, so it's negative where the shallower site is favoured. There is one Si atom to 277 Å² of the face, so neither state is the dilute bulk's. Where a layer has several such sites, the lowest counts.", "eV": {"r²SCAN+rVV10": -0.02, "HSE06-D3(BJ)": -0.09, "rev-vdW-DF2": 0.28, "RPBE": 0.2}, "agreement": "The slab's 3 methods with dispersion disagree on the sign, and span 0.37 eV."}, {"quantity": "segregation energy to the second atomic layer (a fourfold site next to one cation)", "definition": "As for the value before, at this site.", "eV": {"r²SCAN+rVV10": -0.33, "HSE06-D3(BJ)": -0.36, "rev-vdW-DF2": -0.21, "RPBE": -0.26}, "agreement": "The slab's 3 methods with dispersion agree on the sign, and span 0.15 eV, or 45% of r²SCAN+rVV10's value. RPBE, without dispersion, has the same sign as r²SCAN+rVV10."}, {"quantity": "segregation energy to the second atomic layer (a fourfold site next to two cations)", "definition": "As for the value before, at this site.", "eV": {"r²SCAN+rVV10": -0.28, "HSE06-D3(BJ)": -0.31, "rev-vdW-DF2": -0.06, "RPBE": -0.17}, "agreement": "The slab's 3 methods with dispersion agree on the sign, and span 0.25 eV, or 89% of r²SCAN+rVV10's value. RPBE, without dispersion, has the same sign as r²SCAN+rVV10."}, {"quantity": "segregation energy to the second atomic layer (a threefold site next to one cation)", "definition": "As for the value before, at this site.", "eV": {"r²SCAN+rVV10": -0.08, "HSE06-D3(BJ)": -0.14, "rev-vdW-DF2": 0.12, "RPBE": 0.02}, "agreement": "The slab's 3 methods with dispersion disagree on the sign, and span 0.26 eV."}, {"quantity": "segregation energy to the fourth atomic layer", "definition": "As for the value before, at this site.", "eV": {"r²SCAN+rVV10": -0.46, "HSE06-D3(BJ)": -0.5, "rev-vdW-DF2": -0.38, "RPBE": -0.41}, "agreement": "The slab's 3 methods with dispersion agree on the sign, and span 0.12 eV, or 26% of r²SCAN+rVV10's value. RPBE, without dispersion, has the same sign as r²SCAN+rVV10."}], "states": {"about": "All of these are r²SCAN+rVV10's, unless a key names another method. An atom's number is its place in the cell, and a bonded neighbour is any atom within about 1.3 times the sum of the covalent radii, which at a saddle can be a mere contact. Atoms' moments are Hirshfeld's. A slab's gap and edges are those of the whole thin slab at its k-points, surface states and underside included, so they aren't the material's own. Those points omit Γ, so they can overstate even the slab's gap, and serve only to compare states. The dipole is the whole cell's, and is positive where its positive end is on top.", "each": [{"state": "Si in the top atomic layer", "formula": "In₈₁SiP₈₂H₂₄", "forms_relaxed_by_dft": 1, "bonded_neighbours_Å": {"Si2": "P3 2.27, In11 2.64, In10 2.65"}, "bader_charges_e": {"Si2": 0.31}, "moments_muB": {"cell": 1.0, "Si2": 0.6}, "gap_eV": {"r²SCAN+rVV10": 1.0, "HSE06-D3(BJ)": 1.3}, "band_edges_from_the_vacuum_eV": {"r²SCAN+rVV10": {"highest_filled": -4.41, "lowest_empty": -3.4}, "HSE06-D3(BJ)": {"highest_filled": -4.49, "lowest_empty": -3.19}}, "dipole_e_Å": 0.15, "positions_Å": "Si2 8.39 7.33 21.46; P3 8.39 9.59 21.60; In10 6.30 6.37 20.16; In11 10.49 6.38 20.15"}, {"state": "Si in the second atomic layer (a fourfold site next to one cation)", "formula": "In₈₁SiP₈₂H₂₄", "forms_relaxed_by_dft": 2, "bonded_neighbours_Å": {"Si14": "P30 2.27, P3 2.28, P34 2.30, In13 2.93"}, "bader_charges_e": {"Si14": 1.35}, "moments_muB": {"cell": 1.0, "In13": 0.38, "Si14": 0.2}, "gap_eV": {"r²SCAN+rVV10": 0.66, "HSE06-D3(BJ)": 0.87}, "band_edges_from_the_vacuum_eV": {"r²SCAN+rVV10": {"highest_filled": -4.17, "lowest_empty": -3.51}, "HSE06-D3(BJ)": {"highest_filled": -4.18, "lowest_empty": -3.31}}, "dipole_e_Å": 0.26, "positions_Å": "P3 8.04 10.11 21.35; In13 3.46 10.36 20.37; Si14 6.34 10.28 19.83; P30 6.31 8.41 18.54; P34 6.36 12.31 18.74"}, {"state": "Si in the second atomic layer (a fourfold site next to two cations)", "formula": "In₈₁SiP₈₂H₂₄", "forms_relaxed_by_dft": 2, "bonded_neighbours_Å": {"Si10": "P30 2.30, P26 2.32, In2 2.68, In9 2.81"}, "bader_charges_e": {"Si10": 0.65}, "moments_muB": {"cell": 1.0, "In9": 0.48, "Si10": 0.12}, "gap_eV": {"r²SCAN+rVV10": 0.73, "HSE06-D3(BJ)": 0.95}, "band_edges_from_the_vacuum_eV": {"r²SCAN+rVV10": {"highest_filled": -4.17, "lowest_empty": -3.44}, "HSE06-D3(BJ)": {"highest_filled": -4.19, "lowest_empty": -3.24}}, "dipole_e_Å": 0.19, "positions_Å": "In2 8.24 7.29 21.07; In9 3.24 6.28 20.26; Si10 6.03 6.35 19.88; P26 6.36 4.38 18.70; P30 6.26 8.16 18.48"}, {"state": "Si in the second atomic layer (a threefold site next to one cation)", "formula": "In₈₁SiP₈₂H₂₄", "forms_relaxed_by_dft": 1, "bonded_neighbours_Å": {"Si9": "P29 2.29, P25 2.29, In10 2.75"}, "bader_charges_e": {"Si9": 0.78}, "moments_muB": {"cell": 1.0, "Si9": 0.58}, "gap_eV": {"r²SCAN+rVV10": 1.12, "HSE06-D3(BJ)": 1.41}, "band_edges_from_the_vacuum_eV": {"r²SCAN+rVV10": {"highest_filled": -4.54, "lowest_empty": -3.41}, "HSE06-D3(BJ)": {"highest_filled": -4.62, "lowest_empty": -3.21}}, "dipole_e_Å": 0.17, "positions_Å": "Si9 2.98 6.26 19.86; In10 5.72 6.31 20.16; P25 2.29 4.31 18.87; P29 2.28 8.17 18.81"}, {"state": "Si in the fourth atomic layer", "formula": "In₈₁SiP₈₂H₂₄", "forms_relaxed_by_dft": 10, "bonded_neighbours_Å": {"Si46": "P30 2.27, P29 2.27, P58 2.29, P62 2.30"}, "bader_charges_e": {"Si46": 2.01}, "moments_muB": {"cell": 1.0, "In9": 0.48, "In10": 0.12}, "gap_eV": {"r²SCAN+rVV10": 0.7, "HSE06-D3(BJ)": 0.9}, "band_edges_from_the_vacuum_eV": {"r²SCAN+rVV10": {"highest_filled": -4.12, "lowest_empty": -3.42}, "HSE06-D3(BJ)": {"highest_filled": -4.12, "lowest_empty": -3.21}}, "dipole_e_Å": 0.06, "positions_Å": "P29 2.47 8.31 18.49; P30 6.10 8.26 18.35; Si46 4.23 8.32 17.07; P58 4.23 6.41 15.80; P62 4.23 10.22 15.78"}, {"state": "Si in the sixth atomic layer", "formula": "In₈₁SiP₈₂H₂₄", "forms_relaxed_by_dft": 4, "bonded_neighbours_Å": {"Si74": "P59 2.28, P58 2.30, P94 2.30, P90 2.30"}, "bader_charges_e": {"Si74": 1.97}, "moments_muB": {"cell": 1.0, "In13": 0.37, "In14": 0.18}, "gap_eV": {"r²SCAN+rVV10": 0.48, "HSE06-D3(BJ)": 0.65}, "band_edges_from_the_vacuum_eV": {"r²SCAN+rVV10": {"highest_filled": -3.92, "lowest_empty": -3.44}, "HSE06-D3(BJ)": {"highest_filled": -3.87, "lowest_empty": -3.22}}, "dipole_e_Å": -0.16, "positions_Å": "P58 4.43 6.24 15.55; P59 8.19 6.23 15.49; Si74 6.30 6.23 14.21; P90 6.29 4.35 12.87; P94 6.32 8.15 12.93"}]}, "notes_on_the_results": {"doubts": ["In the deep reference the dopant's carrier lies mostly on atoms of the surface. So that is no neutral dopant in the bulk, and each value depends on the reference's depth, through the two charges' attraction."]}, "run_times": ["r²SCAN+rVV10 relaxation in our DFT code, with the learned potential PET-MAD choosing the steps, 20 runs (188 atoms): 1,034 to 9,839 s each on 32 vCPUs (AMD EPYC, Intel Xeon).", "r²SCAN+rVV10 single point in our DFT code, with a search for lower electronic states, 20 runs (188 atoms): 186 to 678 s each on 32 vCPUs (AMD EPYC, AMD EPYC 9755, Intel Xeon).", "rev-vdW-DF2 single point in our DFT code, with a search for lower electronic states, 6 runs (188 atoms): 188 to 410 s each on 32 vCPUs (AMD EPYC 9755, Intel Xeon).", "RPBE single point in our DFT code, with a search for lower electronic states, 6 runs (188 atoms): 156 to 765 s each on 32 vCPUs (AMD EPYC 9755, Intel Xeon).", "HSE06-D3(BJ) single point in our DFT code, with a search for lower electronic states, 6 runs (188 atoms): 1,135 to 2,228 s each on 32 vCPUs (AMD EPYC 9755, Intel Xeon)."]}